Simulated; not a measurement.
{"formula": "ScNb(PO4)2(SO4)", "space_group": "Cc", "property": "relaxed structure and formation energy", "method": {"name": "r²SCAN", "program": "dft", "known_error": "On oxides and halides in our tests, it missed measured formation enthalpies by 0.07 eV per atom and volumes by 1% on average. Its competing phases and elements may have used one too. Put on one zero, their energies agreed within 0.13 meV per atom in nine of ten, but about one magnetic run in fifty ended in another state."}, "notes": ["The hull is built from a list of measured and predicted phases of these elements, in the same method. Most of those were relaxed by a learned potential and then loosely by DFT, which in a few left the potential's cell as it was.", "In our tests the cohesive energies of 22 transition metals missed by 0.4 eV per atom on average, and a compound carries its elements' errors in proportion.", "A label such as P1 counts that element's sites, in the structure's order.", "Our list of phases has no other structure of this formula, so none was compared.", "The relaxed crystal is itself among the listed phases, one from the Materials Project.", "In a wide-gap oxide of Ti, V, Nb, Ta, Mo or W, the gap in r²SCAN is typically 0 to 15% below the measured edge of absorption, by our tests."], "structure": {"cell": {"a": 15.197, "b": 8.767, "c": 9.081, "beta": 124.87}, "sites": [["Sc", "4a", -0.0062, 0.2487, -0.0106], ["Nb", "4a", 0.2137, 0.2601, 0.6395], ["P", "4a", 0.1073, 0.469, 0.8155], ["P", "4a", 0.4616, 0.3885, 0.8085], ["S", "4a", 0.2469, 0.0957, 0.3241], ["O", "4a", 0.053, 0.3593, 0.8646], ["O", "4a", 0.034, 0.4347, 0.1552], ["O", "4a", 0.0663, 0.1876, 0.4713], ["O", "4a", 0.1502, 0.1646, 0.1742], ["O", "4a", 0.1876, 0.4266, 0.4808], ["O", "4a", 0.1824, 0.3759, 0.7799], ["O", "4a", 0.2559, 0.1194, 0.4941], ["O", "4a", 0.2425, 0.0734, 0.7972], ["O", "4a", 0.3395, 0.1546, 0.3338], ["O", "4a", 0.3653, 0.305, 0.7942], ["O", "4a", 0.459, 0.4455, 0.3451], ["O", "4a", 0.4521, 0.3606, 0.6375]], "relaxed_in": "r²SCAN", "before_relaxation": {"source": "a calculated one from the Materials Project", "space_group": "Cc", "cell": {"a": 15.332, "b": 8.832, "c": 9.201, "beta": 124.33}, "sites": [["Sc", "4a", 0, 0.2476, 0], ["Nb", "4a", 0.2108, 0.2599, 0.6379], ["P", "4a", 0.1035, 0.4636, 0.8142], ["P", "4a", 0.4634, 0.3935, 0.814], ["S", "4a", 0.2501, 0.1048, 0.3165], ["O", "4a", 0.04, 0.359, 0.8484], ["O", "4a", 0.0395, 0.4385, 0.1537], ["O", "4a", 0.0636, 0.183, 0.481], ["O", "4a", 0.1582, 0.1722, 0.1592], ["O", "4a", 0.1781, 0.4334, 0.482], ["O", "4a", 0.1811, 0.3641, 0.7892], ["O", "4a", 0.2473, 0.1282, 0.4745], ["O", "4a", 0.2503, 0.0639, 0.7903], ["O", "4a", 0.3456, 0.1682, 0.3419], ["O", "4a", 0.3614, 0.3151, 0.7845], ["O", "4a", 0.4602, 0.4407, 0.3478], ["O", "4a", 0.4649, 0.3635, 0.6541]]}}, "values": {"formation_energy_eV_per_atom": -2.528, "energy_above_hull_meV_per_atom": 29, "cohesive_energy_eV_per_atom": 5.72, "band_gap_eV": 3.07, "gap_is_direct": true, "least_direct_gap_eV": 3.07, "density_g_per_cm3": 2.84, "volume_Å3_per_atom": 14.6, "magnetic_order": "none", "dimensions_of_bonding": 3, "is_polar": true, "nearest_neighbours_Å": {"S–O": 1.45, "P–O": 1.49, "Nb–O": 1.89, "Sc–O": 2.03}, "neighbours": {"Sc": "6 O at 2.03 to 2.11 Å [ScO₆ octahedron, angles 86 to 97°]", "Nb": "6 O at 1.89 to 2.15 Å [NbO₆ octahedron, uneven bonds, angles 85 to 95°]", "P1 and P2": "4 O at 1.49 to 1.58 Å", "S": "4 O (2 at 1.45, 1 at 1.48 and 1 at 1.50 Å)", "O1, O2, O11 and O12": "1 P at 1.49 to 1.50 Å and 1 Sc at 2.03 to 2.06 Å (P–O–Sc 152 to 164°)", "O3, O5, O6 and O10": "1 P at 1.57 to 1.58 Å and 1 Nb at 1.89 to 1.96 Å (P–O–Nb 145 to 164°)", "O4 and O9": "1 S at 1.45 Å and 1 Sc at 2.10 to 2.11 Å (S–O–Sc 149 to 166°)", "O7 and O8": "1 S at 1.48 to 1.50 Å and 1 Nb at 2.05 to 2.15 Å (S–O–Nb 147 to 151°)"}, "lowest_mixture_of_other_formulas": [{"formula": "ScNb3(PO4)6", "space_group": "R3", "share_of_atoms": 0.667, "formation_energy_eV_per_atom": -2.713, "structure_is_by_analogy": true}, {"formula": "Sc2(SO4)3", "space_group": "R-3c", "share_of_atoms": 0.333, "formation_energy_eV_per_atom": -2.247, "structure_is_from": "the Materials Project"}], "energy_above_that_mixture_meV_per_atom": 29}, "notes_on_the_results": {"notes": ["DFT reaches this structure both by itself and after a learned potential has taken the relaxation's first steps. No distortion of lower symmetry was looked for, except any that an order of spins or orbitals brings, so the crystal may be unstable against one.", "Through its 6 O, Sc shares corners with 4 P and 2 S. Through its 6 O, Nb shares corners with 4 P and 2 S. Through its 4 O, each P shares corners with 2 Sc and 2 Nb. Through its 4 O, S shares corners with 2 Sc and 2 Nb.", "The formation energy is relative to hcp Sc (ferromagnetic in r²SCAN, unlike the real metal; the moments lower that metal by about 40 meV per Sc atom), bcc Nb, black P (measured enthalpies usually start from red P or else from white P, which lies higher), orthorhombic S₈ and O₂ molecules.", "No moments survive from a start with parallel spins.", "The band gap is direct, at the zone-boundary point k = (1, 0, 0). Here k is in the reciprocal axes of the conventional cell."]}, "run_times": {"relaxation_and_ground_state": ["The learned potential PET-MAD, first guess at the structure, which DFT may not use (34 atoms): 17 s on 4 vCPUs (Intel Xeon).", "r²SCAN single point, 3 runs (34 atoms): from 37 s (3×3×3 k-mesh, spin-polarised) to 66 s (72 k-points) on 4 vCPUs, summing to 2.8 min.", "r²SCAN relaxation (34 atoms, 3×3×3 k-mesh, 7 steps): 55 s on 16 vCPUs (Intel Xeon).", "r²SCAN relaxation (34 atoms, 16 k-points, 9 steps): 30 s on 4 vCPUs (AMD EPYC 9R45).", "r²SCAN single point with band energies, 2 runs (34 atoms, 3×3×3 k-mesh): 23 s (bands at 23 k-points) and 36 s (bands at 65 k-points) on 16 vCPUs (AMD EPYC).", "Together these used 45 vCPU-minutes."]}}